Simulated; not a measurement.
{"formula": "SrSn5Cl12", "space_group": "C2/m", "property": "relaxed structure and formation energy", "method": {"name": "r²SCAN+rVV10", "program": "dft", "known_error": "On layered crystals in our tests, it missed measured formation enthalpies by 0.08 eV per atom and volumes by 1.9% on average. Its competing phases and elements may have used any of our builds. Put on one zero, their energies agreed within 0.13 meV per atom in nine of ten, but about one magnetic run in fifty ended in another state."}, "notes": ["The values with spin–orbit coupling rest on a further run, with no atom moved. All the others leave it out.", "The hull is built from a list of measured and predicted phases of these elements, in the same method. Most of those were relaxed by a learned potential and then loosely by DFT, which in a few left the potential's cell as it was.", "A label such as Sn1 counts that element's sites, in the structure's order.", "The formation energy is relative to fcc Sr (ferromagnetic in r²SCAN+rVV10, unlike the real metal; the moments lower that metal by about 8 meV per Sr atom), grey Sn and Cl₂ molecules.", "Our list of phases has no other structure of this formula, so none was compared.", "The gap of a halide in r²SCAN+rVV10 is typically 25 to 35% too narrow, by our tests."], "caution": "Some of these results are doubtful; see the notes after them.", "structure": {"cell": {"a": 7.488, "b": 12.969, "c": 11.174, "beta": 102.92}, "sites": [["Sr", "2a", 0, 0, 0], ["Sn", "2d", 0, 0.5, 0.5], ["Sn", "4g", 0, 0.3333, 0], ["Sn", "4h", 0, 0.1671, 0.5], ["Cl", "4i", 0.1242, 0, 0.3684], ["Cl", "4i", 0.2937, 0, 0.8702], ["Cl", "8j", 0.1229, 0.3326, 0.3707], ["Cl", "8j", 0.2116, 0.1686, 0.1294]], "relaxed_in": "r²SCAN+rVV10", "before_relaxation": {"source": "a calculated one from the Alexandria database", "space_group": "C2/m", "cell": {"a": 7.48, "b": 13.022, "c": 12.979, "beta": 90.15}, "sites": [["Sr", "2a", 0, 0, 0], ["Sn", "2d", 0, 0.5, 0.5], ["Sn", "4g", 0, 0.3333, 0], ["Sn", "4h", 0, 0.1668, 0.5], ["Cl", "4i", 0.1655, 0, 0.3869], ["Cl", "4i", 0.3368, 0, 0.8877], ["Cl", "8j", 0.1656, 0.3333, 0.3873], ["Cl", "8j", 0.1684, 0.1685, 0.1122]]}}, "values": {"formation_energy_eV_per_atom": -1.409, "energy_above_hull_meV_per_atom": 98, "cohesive_energy_eV_per_atom": 3.35, "band_gap_eV": 2.22, "density_g_per_cm3": 3.47, "volume_Å3_per_atom": 29.38, "magnetic_order": "none", "formation_energy_with_spin_orbit_eV_per_atom": -1.4, "band_gap_with_spin_orbit_eV": 2.17, "dimensions_of_bonding": 2, "is_polar": false, "nearest_neighbours_Å": {"Sn–Cl": 2.85, "Sr–Cl": 2.89}, "neighbours": {"Sr": "6 Cl at 2.89 Å [SrCl₆ octahedron, angles 82 to 98°]", "Sn1, Sn2 and Sn3": "6 Cl at 2.85 to 2.89 Å [SnCl₆ octahedron, angles 82 to 98°]", "Cl1 and Cl3": "3 Sn at 2.85 to 2.89 Å", "Cl2 and Cl4": "2 Sn at 2.85 to 2.86 Å and 1 Sr at 2.89 Å"}, "lowest_mixture_of_other_formulas": [{"formula": "SnCl2", "space_group": "Pnma", "share_of_atoms": 0.5, "formation_energy_eV_per_atom": -1.218, "structure_is_from": "the Materials Project"}, {"formula": "SrSn2Cl6", "space_group": "Cc", "share_of_atoms": 0.5, "formation_energy_eV_per_atom": -1.795, "structure_is_from": "our own calculations"}], "energy_above_that_mixture_meV_per_atom": 98}, "notes_on_the_results": {"notes": ["DFT reaches this structure both by itself and after a learned potential has taken the relaxation's first steps. No distortion of lower symmetry was looked for, except any that an order of spins or orbitals brings, so the crystal may be unstable against one.", "Through its 6 Cl, Sr shares edges with 6 Sn. Through their 6 Cl, Sn1 and Sn3 each share edges with 6 Sn. Through its 6 Cl, Sn2 shares edges with 3 Sr and 3 Sn.", "The strongest bonds, judged by their lengths, form layers, and the shortest contact between those is Cl–Cl at 3.61 Å.", "No moments survive from a start with parallel spins.", "Whether the band gap is direct is left open, since the calculated cell is nearly 3 copies of a smaller one, whose bands it folds together."]}, "run_times": {"relaxation_and_ground_state": ["The learned potential PET-MAD, first guess at the structure, which DFT may not use (18 atoms): 12 s on 4 vCPUs (AMD EPYC).", "r²SCAN+rVV10 single point, 2 runs (18 atoms, 18 k-points, spin-polarised): 6 to 13 s each on 16 vCPUs.", "r²SCAN+rVV10 single point (18 atoms, 12 k-points): 6 s on 4 vCPUs (AMD EPYC).", "r²SCAN+rVV10 relaxation, 5 runs (18 atoms): from 4 s (18 k-points, 2 steps) to 11 s (81 k-points, 2 steps) on 16 vCPUs, summing to 39 s.", "r²SCAN+rVV10 single point with band energies, 2 runs (18 atoms, 18 k-points): 5 s (bands at 18 k-points) and 20 s (bands at 77 k-points) on 16 vCPUs.", "r²SCAN+rVV10+SOC single point with band energies (18 atoms, 12 k-points, bands at 11 k-points): 9 s on 16 vCPUs (AMD EPYC).", "Together these used 26 vCPU-minutes."]}}